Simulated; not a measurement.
{"formula": "AuAlSn", "space_group": "P4/nmm", "property": "relaxed structure and formation energy", "method": {"name": "r²SCAN", "program": "our DFT code", "known_error": "On alloys and other crystals with few anions or none in our tests, it missed measured formation enthalpies by 0.05 eV per atom and volumes by 1.5% on average. Its competing phases and elements may have used any of our builds. Put on one zero, their energies agreed within 0.13 meV per atom in nine of ten, but about one magnetic run in fifty ended in another state."}, "notes": ["A learned potential took the relaxation's first steps, and DFT finished it. No distortion of lower symmetry was looked for, except any that an order of spins or orbitals brings, so the crystal may be unstable against one.", "The values with spin–orbit coupling rest on a further run, with no atom moved. All the others leave it out. In our tests on six compounds, our DFT code and VASP differed by 0.01 eV per atom on average in the coupling's effect on the formation energy.", "The hull is built from a list of measured and predicted phases of these elements, in the same method. Most of those were relaxed by a learned potential and then loosely by DFT, which in a few left the potential's cell as it was.", "In our tests the cohesive energies of 22 transition metals missed by 0.4 eV per atom on average, and a compound carries its elements' errors in proportion.", "The states at the Fermi level are averaged over about 0.1 eV.", "The formation energy is relative to fcc Au, fcc Al and grey Sn.", "Our list of phases has no other structure of this formula, so none was compared.", "r²SCAN puts grey tin, the reference for Sn, about 0.1 eV per atom too far below white tin, the metal (against the real difference in Mehl et al., arXiv:2010.07168). So a metal's formation energy can be about 0.1 eV too high for each Sn atom, as our fit to measured intermetallics also finds, with a wide scatter. That changes its energy above the hull only where elemental Sn is a competing phase."], "values": {"formation_energy_eV_per_atom": -0.233, "energy_above_hull_meV_per_atom": 56, "cohesive_energy_eV_per_atom": 3.66, "band_gap_eV": 0.0, "states_at_fermi_level_per_eV_per_atom": 0.33, "unenhanced_sommerfeld_coefficient_mJ_per_K2_per_mol_of_atoms": 0.78, "density_g_per_cm3": 8.84, "volume_Å3_per_atom": 21.45, "magnetic_order": "none", "formation_energy_with_spin_orbit_eV_per_atom": -0.258, "band_gap_with_spin_orbit_eV": 0.0, "states_at_fermi_level_with_spin_orbit_per_eV_per_atom": 0.32, "dimensions_of_bonding": 3, "is_polar": false, "nearest_neighbours_Å": {"Au–Al": 2.61, "Au–Sn": 2.92}, "neighbours": {"Au": "4 Al at 2.61 Å and 4 Sn at 2.92 Å", "Al": "4 Au at 2.61 Å, 2 Sn at 3.16 Å and 4 Al at 3.19 Å", "Sn": "4 Au at 2.92 Å, 2 Al at 3.16 Å and 4 Sn at 3.19 Å"}, "lowest_mixture_of_other_formulas": [{"formula": "AuAl2", "space_group": "Fm-3m", "share_of_atoms": 0.5, "formation_energy_eV_per_atom": -0.483, "structure_is_from": "the Materials Project"}, {"formula": "Au2Sn3", "space_group": "Pnma", "share_of_atoms": 0.417, "formation_energy_eV_per_atom": -0.115, "structure_is_from": "our own calculations"}, {"formula": "Sn", "share_of_atoms": 0.083}], "energy_above_that_mixture_meV_per_atom": 56}, "structure": {"origin_choice": 2, "cell": {"a": 4.513, "c": 6.317}, "sites": [["Au", "2c", 0.25, 0.25, 0.2065], ["Al", "2a", 0.75, 0.25, 0], ["Sn", "2b", 0.75, 0.25, 0.5]], "relaxed_in": "r²SCAN", "before_relaxation": {"source": "a calculated one from the Alexandria database", "space_group": "P4/nmm", "origin_choice": 2, "cell": {"a": 4.543, "c": 6.456}, "sites": [["Au", "2c", 0.25, 0.25, 0.2033], ["Al", "2a", 0.75, 0.25, 0], ["Sn", "2b", 0.75, 0.25, 0.5]]}}, "notes_on_the_results": {"notes": ["No lower state came from starting with parallel spins."]}, "run_times": {"relaxation_and_ground_state": ["The learned potential PET-MAD, first guess at the structure, which DFT may not use (6 atoms): 14 s on 4 vCPUs (AMD EPYC).", "Our DFT code, r²SCAN single point, 5 runs (6 atoms): from 6 s (64 k-points, spin-polarised) to 10 s (256 k-points, spin-polarised, light settings) on 4 vCPUs (AMD EPYC), summing to 41 s.", "Our DFT code, r²SCAN relaxation (6 atoms, 294 k-points, 6 steps): 12 s on 4 vCPUs (AMD EPYC).", "Our DFT code, r²SCAN relaxation (6 atoms, 640 k-points, 4 steps): 9 s on 16 vCPUs (AMD EPYC).", "Our DFT code, r²SCAN single point with band energies (6 atoms, 360 k-points, bands at 186 k-points): 12 s on 4 vCPUs (AMD EPYC).", "Our DFT code, r²SCAN single point with density of states (6 atoms, 245 k-points, 1,960-point k-mesh for the density of states): 10 s on 4 vCPUs (AMD EPYC).", "Our DFT code, r²SCAN+SOC single point with density of states (6 atoms, 245 k-points, 1,960-point k-mesh for the density of states): 16 s on 16 vCPUs (AMD EPYC).", "Together these used 13 vCPU-minutes."]}}